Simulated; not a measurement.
{"formula": "Mn4GaSiC2", "space_group": "P-6m2", "property": "plasma frequency and Fermi velocity", "method": {"name": "r²SCAN", "program": "The DFT code and BoltzTraP2 26.3.1", "known_error": "In our tests on 28 metals, its plasma frequencies missed the measured ones by 13% in the median and were mostly too high, most of all in the magnets Fe and FeSn, at 1.7 and 2.6 times the measured."}, "notes": ["BoltzTraP2 interpolated the bands from 312 irreducible k-points. The sums over the Fermi surface are at 300 K, without spin–orbit coupling. The plasma frequency is Drude's, unscreened. All electrons are taken to have one mean free path λ, which isn't calculated. Correlations that make electrons heavier are left out.", "These are the figures of the magnetic order that is given, and can change much with that order.", "The remaining notes are on the crystal's structure and ground state.", "r²SCAN can give a metal moments that are too large, or that the real one lacks, and can choose the wrong order."], "caution": "The crystal's structure or ground state is in some doubt; see the notes after the results.", "structure": {"cell": {"a": 2.853, "c": 12.311}, "sites": [["Mn", "2g", 0, 0, 0.3455], ["Mn", "2h", "1/3", "2/3", 0.1679], ["Ga", "1a", 0, 0, 0], ["Si", "1d", "1/3", "2/3", 0.5], ["C", "2i", "2/3", "1/3", 0.2541]], "relaxed_in": "r²SCAN", "starting_structure": "a calculated one from the Open Quantum Materials Database"}, "values": {"plasma_frequency_eV": 2.88, "rms_fermi_velocity_1e5_m_per_s": 2.82, "resistivity_times_mean_free_path_1e-16_ohm_m2": 18.6, "lowest_plasma_frequency_eV": 2.25, "highest_plasma_frequency_eV": 3.15, "resistivity_times_mean_free_path_along_best_axis_1e-16_ohm_m2": 15.7, "resistivity_times_mean_free_path_along_worst_axis_1e-16_ohm_m2": 29.5}, "ground_state": {"method": "r²SCAN", "program": "dft", "energy_above_hull_meV_per_atom": 82, "magnetic_order": "antiferromagnetic"}, "notes_on_the_results": {"notes": ["The plasma frequency is 3.15 eV in the ab plane and 2.25 along c, with a root mean square of 2.88. On their own k-mesh, these sums have 0.44 states per eV and atom at the Fermi level.", "The resistivity times λ is 15.7 × 10⁻¹⁶ Ω m² in the ab plane and 29.5 along c, with a harmonic mean of 18.6.", "The remaining notes are on the crystal's structure and ground state.", "Against the structure on which the magnetic orders were first compared, the lowest one's relaxation strains the crystal by up to 1.8%."]}, "run_times": {"this_property": ["r²SCAN single point with band energies, 3 runs (8 atoms, 1,156 k-points, spin-polarised): from 15 s (bands at 111 k-points) to 23 s (bands at 320 k-points) on 16 vCPUs (AMD EPYC), summing to 61 s.", "BoltzTraP2, band interpolation and Boltzmann transport, 2 runs (8 atoms, 10 bands): 7 s (111 irreducible k-points) and 7 s (312 irreducible k-points) on 4 vCPUs (AMD EPYC).", "Together these used 17 vCPU-minutes."]}}